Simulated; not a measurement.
{"formula": "LiNiAlF6", "space_group": "P4_2nm", "property": "orbital make-up of the electronic states", "method": {"name": "r²SCAN+U (U = 2.4 eV on Ni), with Löwdin's projections of the states", "program": "our DFT code", "known_error": "In our tests on eleven compounds of Cr to Ni, VASP's U, which acts on other orbitals than our DFT code's, gave the d states 1 to 9 points more of the valence edge, in one made the lowest empty state another band's, and moved the d states' centre up by up to 0.4 eV and the anion's p down by up to 0.6 in the five where those were compared, while another choice of orbitals often changes a share by 10 to 60% of itself."}, "notes": ["Our DFT code projects the states on free atoms' orbitals, made orthogonal by Löwdin's method, and our own script averages over energy, so counts and shares are approximate.", "A shell's centre is the mean energy of the middle 80% of its filled states, over all its element's atoms, and its marks are the means around their 10% and 90% points. Its count includes its share of the bonds, so a formally empty shell has one too.", "What a shell has below the lowest energy that is counted, as in the 2s bands of N, O and F, is left out, so its count can be short.", "Energies are from the valence-band top, and states are counted down to −12 eV. A shell may have gaps between its marks, so its centre is a mean and needn't be a level. Weight in a distant band can pull a mark far out, and the centre too.", "The U lowers the filled states of the shell that it acts on and raises the empty ones, so these figures depend on its size.", "The shares of the highest filled and the lowest empty state are means over any states that are degenerate with them. Those within 0.3 eV can differ, since a flatter band nearby can outweigh that state.", "The rest of the states lies in shells that aren't named, such as most elements' outer s, or in no orbital, as between the atoms. Most metals' empty p shells aren't projected on, so their neighbours' counts and shares take in part of that weight.", "The remaining notes are on the crystal's structure and ground state.", "In our tests on five chlorides and bromides, the gap in r²SCAN with a U was up to 1.5 eV too narrow. We have tested no fluoride, whose gap may be several eV too narrow.", "r²SCAN+U can choose the wrong magnetic order, or give one to a crystal that really has none."], "structure": {"cell": {"a": 4.542, "c": 8.787}, "sites": [["Li", "2a", 0, 0, 0], ["Ni", "2a", 0, 0, 0.3287], ["Al", "2a", 0, 0, 0.6656], ["F", "4c", 0.19, 0.19, 0.5124], ["F", "4c", 0.1898, 0.1898, 0.8177], ["F", "4c", 0.217, 0.217, 0.1649]], "relaxed_in": "r²SCAN+U (U = 2.4 eV on Ni)", "starting_structure": "a calculated one from the Alexandria database"}, "values": {"filled_shells": {"Ni 3d": {"electrons_per_atom": 8.1, "centre_eV": -1.35, "lower_mark_eV": -4.5, "upper_mark_eV": -0.1}, "Al 3p": {"electrons_per_atom": 0.5, "centre_eV": -4.25, "lower_mark_eV": -5.1, "upper_mark_eV": -2.4}, "F 2p": {"electrons_per_atom": 5.7, "centre_eV": -2.91, "lower_mark_eV": -5.0, "upper_mark_eV": -1.2}}, "shares_within_0.3_eV_of_the_valence_band_top_percent": {"Ni 3d": 77, "F 2p": 22}, "shares_within_0.3_eV_of_the_conduction_band_bottom_percent": {"Ni 3d": 90, "F 2p": 8, "the rest": 2}, "shares_of_the_highest_filled_state_percent": {"Ni 3d": 73, "F 2p": 27}, "shares_of_the_lowest_empty_state_percent": {"Ni 3d": 90, "F 2p": 8, "Al 3p": 1, "the rest": 2}}, "ground_state": {"method": "r²SCAN+U", "program": "our DFT code", "energy_above_hull_meV_per_atom": 0, "magnetic_order": "antiferromagnetic"}, "run_times": {"this_property": ["Our DFT code, r²SCAN+U single point with density of states (36 atoms, 54 k-points, 504-point k-mesh for the density of states, spin-polarised): 9.8 min on 16 vCPUs (Intel Xeon)."]}}